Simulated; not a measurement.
{"formula": "ZrO(SO4)", "space_group": "Pnma", "property": "electric field gradients and quadrupole couplings", "method": {"name": "r²SCAN", "program": "dft", "known_error": "In our tests on 74 crystals, 83 quadrupole couplings of various elements lay typically 10% from the measured ones, and within 25% four times in five, though small ones can be far off."}, "notes": ["The gradients are for atoms at rest. Vzz is the tensor's principal value of largest size. A coupling is the size of eQVzz/h, for the isotope's tabulated quadrupole moment Q (Stone, IAEA, INDC(NDS)-0833, 2021). A site's number counts its element's sites in the structure's order.", "The remaining notes are on the crystal's structure and ground state.", "The gap in r²SCAN is typically 20 to 30% too narrow, by our tests."], "caution": "Some of these results are doubtful; see the notes after them.", "structure": {"cell": {"a": 11.675, "b": 5.563, "c": 6.964}, "sites": [["Zr", "4c", 0.0607, 0.25, 0.1618], ["S", "4c", 0.3462, 0.25, 0.9733], ["O", "4a", 0, 0, 0], ["O", "4c", 0.2253, 0.25, 0.0348], ["O", "4c", 0.4182, 0.25, 0.1476], ["O", "8d", 0.1318, 0.532, 0.3618]], "relaxed_in": "r²SCAN", "starting_structure": "a guess, made by putting other elements into another crystal's structure, and relaxing or resizing it with learned potentials"}, "values": {"sites": {"Zr": {"Vzz_1e21_V_per_m2": 6.6, "asymmetry": 0.27, "isotope": "91Zr", "quadrupole_coupling_size_MHz": 28.1, "highest_NQR_line_MHz": 8.31}, "S": {"Vzz_1e21_V_per_m2": -1.04, "asymmetry": 0.94, "isotope": "33S", "quadrupole_coupling_size_MHz": 1.74, "highest_NQR_line_MHz": 0.993}, "O1": {"Vzz_1e21_V_per_m2": -1.6, "asymmetry": 0.96, "Vzz_axis": "at 83° to its shortest bond (to Zr)", "isotope": "17O", "quadrupole_coupling_size_MHz": 0.991, "highest_NQR_line_MHz": 0.264}, "O2": {"Vzz_1e21_V_per_m2": 14.6, "asymmetry": 0.04, "Vzz_axis": "towards a neighbouring S", "isotope": "17O", "quadrupole_coupling_size_MHz": 9.03, "highest_NQR_line_MHz": 2.71}, "O3": {"Vzz_1e21_V_per_m2": 14.4, "asymmetry": 0.05, "Vzz_axis": "towards a neighbouring S", "isotope": "17O", "quadrupole_coupling_size_MHz": 8.94, "highest_NQR_line_MHz": 2.68}, "O4": {"Vzz_1e21_V_per_m2": 14.3, "asymmetry": 0.02, "Vzz_axis": "towards a neighbouring S", "isotope": "17O", "quadrupole_coupling_size_MHz": 8.83, "highest_NQR_line_MHz": 2.65}}}, "ground_state": {"method": "r²SCAN", "program": "dft", "energy_above_hull_meV_per_atom": 4, "magnetic_order": "none"}, "notes_on_the_results": {"notes": ["By Löwdin's projections, O2's p orbital along the axis of Vzz holds 1.45 electrons, and the two across it 1.79 each on average; O3's p orbital along the axis of Vzz holds 1.45 electrons, and the two across it 1.79 each on average; O4's p orbital along the axis of Vzz holds 1.46 electrons, and the two across it 1.79 each on average. These counts move charge from anions to cations, so they compare only between sites with like neighbours, and to about 0.03 electron. In our tests such counts followed large changes of a gradient, but not always those of about 10%.", "Where the asymmetry is near 1, Vzz's sign and axis say little."]}, "run_times": {"this_property": ["r²SCAN single point with electric field gradients (28 atoms, 80 k-points): 8 s on 16 vCPUs (AMD EPYC).", "r²SCAN single point (28 atoms, 80 k-points): 25 s on 16 vCPUs (AMD EPYC).", "Together these used 8.8 vCPU-minutes."]}}